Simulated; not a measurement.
{"formula": "TlRu2(P2O7)2", "space_group": "P-1", "property": "relaxed structure and formation energy", "method": {"name": "r²SCAN", "program": "dft", "known_error": "On oxides and halides in our tests, it missed measured formation enthalpies by 0.07 eV per atom and volumes by 1% on average. Its competing phases and elements may have used any of our builds. Put on one zero, their energies agreed within 0.13 meV per atom in nine of ten, but about one magnetic run in fifty ended in another state."}, "notes": ["A learned potential took the relaxation's first steps, and DFT finished it. No distortion of lower symmetry was looked for, except any that an order of spins or orbitals brings, so the crystal may be unstable against one.", "The values with spin–orbit coupling rest on a further run, with no atom moved and the spins started along c. All the others leave it out.", "The hull is built from a list of measured and predicted phases of these elements, in the same method. Most of those were relaxed by a learned potential and then loosely by DFT, which in a few left the potential's cell as it was.", "In our tests the cohesive energies of 22 transition metals missed by 0.4 eV per atom on average, and a compound carries its elements' errors in proportion.", "Without spin–orbit coupling, which lowers free atoms of Tl, Pb, Bi and Po, the cohesive energy is too high.", "A label such as Ru1 counts that element's sites, in the structure's order.", "The formation energy is relative to hcp Tl, hcp Ru, black P (measured enthalpies usually start from red P or else from white P, which lies higher) and O₂ molecules.", "Our list of phases has no other structure of this formula, so none was compared.", "Its gap is called direct or indirect in the zone of the magnetic cell, which is twice as large as the crystal's primitive cell and folds its bands.", "Its band edges weren't searched for again with spin–orbit coupling, so its gap with that may be too wide. Its two gaps alone don't show whether spin–orbit coupling has inverted the bands.", "The magnetic orders were compared without spin–orbit coupling, which is strong on Ru, and can change which is lowest.", "r²SCAN can choose the wrong magnetic order, or give one to a crystal that really has none."], "caution": "Some of these results are doubtful; see the notes after them.", "structure": {"cell": {"a": 4.814, "b": 7.267, "c": 7.903, "alpha": 91.07, "beta": 92.34, "gamma": 105.42}, "sites": [["Tl", "1a", 0, 0, 0], ["Ru", "1b", 0, 0, 0.5], ["Ru", "1e", 0.5, 0.5, 0], ["P", "2i", 0.0272, 0.618, 0.751], ["P", "2i", 0.383, 0.7553, 0.3098], ["O", "2i", 0.0963, 0.8022, 0.6604], ["O", "2i", 0.1227, 0.3653, 0.0828], ["O", "2i", 0.1898, 0.5485, 0.3609], ["O", "2i", 0.1981, 0.8963, 0.3137], ["O", "2i", 0.3021, 0.5568, 0.7901], ["O", "2i", 0.3647, 0.2028, 0.5633], ["O", "2i", 0.4636, 0.7384, 0.1236]], "relaxed_in": "r²SCAN", "before_relaxation": {"source": "a guess, made by putting other elements into another crystal's structure, and relaxing or resizing it with learned potentials", "space_group": "P-1", "cell": {"a": 4.816, "b": 7.187, "c": 7.971, "alpha": 90.69, "beta": 92.52, "gamma": 105.37}, "sites": [["Tl", "1a", 0, 0, 0], ["Ru", "1b", 0, 0, 0.5], ["Ru", "1e", 0.5, 0.5, 0], ["P", "2i", 0.026, 0.6153, 0.7494], ["P", "2i", 0.3821, 0.7595, 0.3054], ["O", "2i", 0.0967, 0.7993, 0.6539], ["O", "2i", 0.1236, 0.3626, 0.088], ["O", "2i", 0.1944, 0.5514, 0.3616], ["O", "2i", 0.1966, 0.902, 0.3126], ["O", "2i", 0.2977, 0.5506, 0.7879], ["O", "2i", 0.3639, 0.1942, 0.568], ["O", "2i", 0.4599, 0.7423, 0.1222]]}}, "values": {"formation_energy_eV_per_atom": -1.903, "energy_above_hull_meV_per_atom": 0, "cohesive_energy_eV_per_atom": 5.14, "band_gap_eV": 0.12, "gap_is_direct": true, "least_direct_gap_eV": 0.12, "density_g_per_cm3": 4.71, "volume_Å3_per_atom": 12.67, "magnetic_order": "antiferromagnetic", "kind_of_order_is_decided_in_this_method": false, "net_moment_μB_per_formula_unit": 0.0, "formation_energy_with_spin_orbit_eV_per_atom": -1.895, "band_gap_with_spin_orbit_eV": 0.08, "dimensions_of_bonding": 3, "is_polar": false, "nearest_neighbours_Å": {"P–O": 1.49, "Ru–O": 1.96, "Tl–O": 2.63}, "neighbours": {"Tl": "8 O at 2.63 to 3.13 Å [2 more O at 3.42 Å]", "Ru1": "6 O (2 at 2.01, 2 at 2.02 and 2 at 2.06 Å) [RuO₆ octahedron, angles 86 to 94°]", "Ru2": "6 O (2 at 1.96, 2 at 1.98 and 2 at 2.02 Å) [RuO₆ octahedron]", "P1 and P2": "4 O at 1.49 to 1.61 Å", "O1, O4 and O7": "1 P at 1.49 to 1.55 Å, 1 Ru at 2.02 to 2.06 Å (P–O–Ru 127 to 154°) and 1 Tl at 2.81 to 3.13 Å", "O2": "1 P at 1.54 Å, 1 Ru at 1.96 Å (P–O–Ru 133°) and 1 Tl at 2.63 Å", "O3": "2 P at 1.60 and 1.61 Å (131° apart)", "O5 and O6": "1 P at 1.51 to 1.53 Å and 1 Ru at 1.98 to 2.01 Å (P–O–Ru 135 to 141°)"}, "shortest_distances_of_other_pairs_Å": {"Tl–P": 3.41, "Tl–Ru": 3.79}, "lowest_mixture_of_other_formulas": [{"formula": "TlRuP2O7", "space_group": "P2_1/c", "share_of_atoms": 0.524, "formation_energy_eV_per_atom": -1.873, "structure_is_by_analogy": true}, {"formula": "RuP2O7", "space_group": "P-1", "share_of_atoms": 0.476, "formation_energy_eV_per_atom": -1.935, "structure_is_from": "OQMD"}], "energy_above_that_mixture_meV_per_atom": -1}, "notes_on_the_results": {"notes": ["The lowest orders lie so close that the rougher and the final runs rank them differently, so the kind of order isn't decided.", "Through its 8 O, Tl shares edges with 4 Ru and 2 P, and corners with 4 P. Through its 6 O, each Ru shares edges with 2 Tl, and corners with 6 P. Through its 4 O, P1 shares an edge with 1 Tl, and corners with 3 Ru and 1 P (P–O–P 131°). Through its 4 O, P2 shares corners with 2 Tl, 3 Ru and 1 P (P–O–P 131°).", "The relaxed crystal is itself among the listed phases, one built by analogy with a form of NaRu₂P₄O₁₄.", "Without a U, the gap in r²SCAN of a compound with moments on an open d shell can be several times too narrow."]}, "run_times": {"relaxation_and_ground_state": ["The learned potential PET-MAD, first guess at the structure, which DFT may not use (21 atoms): 22 s on 4 vCPUs (Intel Xeon).", "r²SCAN single point, 18 runs: from 8 s (21 atoms, 40 k-points, spin-polarised) to 62 s (42 atoms, 60 k-points, spin-polarised, light settings) on 16 vCPUs, summing to 9.7 min.", "r²SCAN relaxation, 5 runs (spin-polarised): from 66 s (21 atoms, 350 k-points, 2 steps) to 6.0 min (21 atoms, 144 k-points, 11 steps) on 16 vCPUs, summing to 15 min.", "r²SCAN single point with band energies, 4 runs (42 atoms, spin-polarised): from 25 s (36 k-points, bands at 12 k-points) to 5.3 min (180 k-points, bands at 156 k-points) on 16 vCPUs, summing to 13 min.", "r²SCAN+SOC single point with band energies (42 atoms, 36 k-points, bands at 12 k-points): 2.5 min on 16 vCPUs (AMD EPYC).", "Together these used 11 vCPU-hours."]}}